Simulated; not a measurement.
{"formula": "MgCuAs", "space_group": "Pnma", "property": "electric field gradients and quadrupole couplings", "method": {"name": "r²SCAN", "program": "dft", "known_error": "In our tests on 74 crystals, 83 quadrupole couplings of various elements lay typically 10% from the measured ones, and within 25% four times in five, though small ones can be far off."}, "notes": ["The gradients are for atoms at rest. Vzz is the tensor's principal value of largest size. A coupling is the size of eQVzz/h, for the isotope's tabulated quadrupole moment Q (Stone, IAEA, INDC(NDS)-0833, 2021). A site's number counts its element's sites in the structure's order."], "caution": "The crystal's structure or ground state is in some doubt; see the notes after the results.", "values": {"sites": {"Mg1": {"Vzz_1e21_V_per_m2": -0.44, "asymmetry": 0.73, "isotope": "25Mg", "quadrupole_coupling_size_MHz": 2.12, "highest_NQR_line_MHz": 0.585}, "Mg2": {"Vzz_1e21_V_per_m2": -0.56, "asymmetry": 0.0, "isotope": "25Mg", "quadrupole_coupling_size_MHz": 2.7, "highest_NQR_line_MHz": 0.81}, "Cu1": {"Vzz_1e21_V_per_m2": -0.41, "asymmetry": 0.21, "Vzz_axis": "at 25° to its shortest bond (to As)", "isotope": "63Cu", "quadrupole_coupling_size_MHz": 2.2, "highest_NQR_line_MHz": 1.11}, "Cu2": {"Vzz_1e21_V_per_m2": -0.86, "asymmetry": 0.69, "Vzz_axis": "towards a neighbouring As", "isotope": "63Cu", "quadrupole_coupling_size_MHz": 4.59, "highest_NQR_line_MHz": 2.47}, "As1": {"Vzz_1e21_V_per_m2": 7.03, "asymmetry": 0.47, "isotope": "75As", "quadrupole_coupling_size_MHz": 52.8, "highest_NQR_line_MHz": 27.4}, "As2": {"Vzz_1e21_V_per_m2": 3.35, "asymmetry": 0.1, "isotope": "75As", "quadrupole_coupling_size_MHz": 25.2, "highest_NQR_line_MHz": 12.6}}}, "structure": {"cell": {"a": 13.443, "b": 3.956, "c": 7.347}, "sites": [["Mg", "4c", 0.1071, 0.25, 0.0575], ["Mg", "4c", 0.358, 0.25, 0.1725], ["Cu", "4c", 0.0665, 0.25, 0.4298], ["Cu", "4c", 0.3154, 0.25, 0.8012], ["As", "4c", 0.2532, 0.25, 0.4795], ["As", "4c", 0.5004, 0.25, 0.7491]], "relaxed_in": "r²SCAN", "starting_structure": "a measured one from the Crystallography Open Database"}, "ground_state": {"method": "r²SCAN", "program": "dft", "energy_above_hull_meV_per_atom": 18, "magnetic_order": "none"}, "notes_on_the_results": {"notes": ["By Löwdin's projections, Cu1's d orbitals hold 9.82 electrons, and dxy + dx²−y² − (dxz + dyz)/2 − dz² is 0.00, with z along the axis of Vzz; Cu2's d orbitals hold 9.82 electrons, and dxy + dx²−y² − (dxz + dyz)/2 − dz² is 0.00, with z along the axis of Vzz. These counts move charge from anions to cations, so they compare only between sites with like neighbours, and to about 0.03 electron. A positive imbalance makes Vzz more positive, but uneven p orbitals, which aren't counted, often outweigh it.", "The remaining notes are on the crystal's structure and ground state.", "In r²SCAN, a gap as narrow as this crystal's is often half the real one, or less."]}, "run_times": {"this_property": ["r²SCAN single point with electric field gradients (24 atoms, 112 k-points): 24 s on 16 vCPUs (AMD EPYC).", "r²SCAN single point (24 atoms, 112 k-points): 31 s on 16 vCPUs (AMD EPYC).", "Together these used 15 vCPU-minutes."]}}